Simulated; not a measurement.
{"formula": "LiIrSn4", "space_group": "I4/mcm", "property": "surface energy and work function", "of": {"face": "(0 0 1)", "termination": "half a plane of Li, with 2 Sn at 1.54 Å beneath it as cut"}, "method": {"name": "r²SCAN on a slab", "program": "dft", "known_error": "In our r²SCAN tests, work functions were 0.2 eV too low on average and up to 0.7 (37 faces of 16 crystals), and five elements' mean surface energies within 21% of measurement; compounds' are untested."}, "notes": ["The surface stress is rough: in our test on one face of a metal, it went from 0.8 to 1.9 N/m with the mesh and the thickness.", "The cut leaves half of one plane on each side, and a face that ends in a whole plane can have very different values.", "The cut breaks 18.3 Li–Sn (2.93 Å), 9.1 Sn–Sn (3.08 Å) and 4.6 Li–Ir (2.85 Å) bonds per nm², for the two new faces together.", "The slab is bare and stoichiometric. A learned potential (PET-OMat) chose its cut and starting positions, from which r²SCAN relaxed it. A reconstruction may have been missed, and no other thickness was tried.", "The values leave out spin–orbit coupling."], "structure": {"cell": {"a": 6.62, "c": 11.399}, "sites": [["Li", "4c", 0, 0, 0], ["Ir", "4a", 0, 0, 0.25], ["Sn", "16l", 0.1578, 0.6578, 0.135]], "relaxed_in": "r²SCAN", "starting_structure": "a measured one from the Crystallography Open Database", "slab": {"atoms": 24, "thickness_A": 11.4, "surface_cell": {"a": 6.62, "b": 6.62, "gamma": 90.0}}}, "values": {"surface_energy_J_per_m2": 0.55, "work_function_eV": 3.53, "tensile_surface_stress_averaged_over_directions_N_per_m": 0.0, "outer_atoms_move_out_from_slab_middle_A": {"Li": -0.18}}, "ground_state": {"method": "r²SCAN", "program": "dft", "energy_above_hull_meV_per_atom": 0, "magnetic_order": "none"}, "run_times": {"this_property": ["The learned potential PET-OMat, first guess at the structure, which DFT may not use (12 atoms): 10 s on 4 vCPUs (AMD EPYC).", "The learned potential PET-OMat, screening and relaxations of candidate slabs, 3 runs (at most 112 atoms): from 44 s (1 face) to 4.6 min (14 faces) on 16 vCPUs, summing to 6.2 min.", "r²SCAN relaxation in a fixed cell, 4 runs (cell with vacuum): from 29 s (24 atoms, 36 k-points, 6 steps) to 2.0 min (48 atoms, 20 k-points, 7 steps) on 16 vCPUs (AMD EPYC), summing to 4.3 min.", "r²SCAN single point, 8 runs: from 26 s (12 atoms, 972 k-points) to 1.8 min (24 atoms, 480 k-points) on 16 vCPUs (AMD EPYC), summing to 7.3 min.", "Together these used 4.8 vCPU-hours.", "These runs were for 4 cuts of its faces together."]}}